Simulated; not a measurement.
{"formula": "Ga4AlSb5", "space_group": "R3m", "property": "point defect", "of": {"defect": "C on Sb's site", "site": ["Sb", "3a", 0, 0, 0.8504]}, "method": {"name": "HSE06 supercell at one k-point, with the atoms held where r²SCAN+rVV10 left them after a search in PBEsol, and corrected for its size", "program": "VASP 6.6.1, with our DFT code for the band gap and the permittivities, and pydefect 0.10.1 for the correction", "known_error": "Only two deep acceptors' levels were checked, which were 0.06 and 0.13 eV deeper than measured."}, "notes": ["Charges from +1 to −1 were calculated, in a supercell of 70 atoms whose images lie 11.4 Å apart. There, at one mean-value k-point, away from Γ, VASP relaxed twelve defect structures with PBEsol, and then, with r²SCAN+rVV10, the best at each charge that the defect held. A relaxation stops, often at its first step in the second functional, once it is predicted to gain under 4 meV more in the first or 8 meV in the second, and that gain is counted. One that runs out of steps may have up to 50 meV left. The size correction (after Kumagai and Oba) uses a static permittivity of 15.0 to 15.2 by axis. Of three sites it is on the one that is lowest at a charge of −1, by 0.22 and 0.22 eV in PBEsol. Its other charges were started only there, and on another site its levels may differ. Of the five sites that Sb has, only three were calculated.", "Only the nearest neighbours are listed, so longer bonds may be left out.", "A shallow level's depth isn't the hybrid's own, since the model takes its mass and permittivity from the study in r²SCAN.", "The remaining notes are on the crystal's structure and ground state.", "Without spin–orbit coupling, a narrow gap in r²SCAN+rVV10 of a compound of Sb, Te, Hg or Tl can be too wide as well as too narrow.", "With spin–orbit coupling a gap in r²SCAN+rVV10 is usually too narrow, so it needn't be nearer the real one than the gap without."], "caution": "Some of these results are doubtful; see the notes after them.", "structure": {"cell": {"a": 4.325, "c": 52.961}, "sites": [["Ga", "3a", 0, 0, 0], ["Ga", "3a", 0, 0, 0.2004], ["Ga", "3a", 0, 0, 0.3998], ["Ga", "3a", 0, 0, 0.6002], ["Al", "3a", 0, 0, 0.8], ["Sb", "3a", 0, 0, 0.0499], ["Sb", "3a", 0, 0, 0.2503], ["Sb", "3a", 0, 0, 0.4498], ["Sb", "3a", 0, 0, 0.6501], ["Sb", "3a", 0, 0, 0.8504]], "relaxed_in": "r²SCAN+rVV10", "starting_structure": "a guess, made by putting other elements into another crystal's structure, and relaxing or resizing it with learned potentials"}, "values": {"host_band_gap_eV": 0.96, "stable_charges": [0, -1], "transition_levels": [{"charges": "0/-1", "above_valence_band_eV": 0.02, "below_conduction_band_eV": 0.94, "kind": "shallow acceptor"}]}, "ground_state": {"method": "r²SCAN+rVV10", "program": "our DFT code", "energy_above_hull_meV_per_atom": 1, "magnetic_order": "none"}, "notes_on_the_results": {"notes": ["VASP then ran HSE06 on two of the defect's structures and on the perfect cell, with the atoms held. Those are the states that were stable in r²SCAN or might become so, and the hybrid hasn't tested any other charge. The valence-band top is the perfect cell's highest level, moved by r²SCAN's step from its k-point to the true top, and the gap of 1.0 eV is HSE06's by our DFT code. These values leave out spin–orbit coupling, which narrows the ground state's gap by 0.21 eV.", "As the Fermi level rises through the gap, the defect's charge goes from 0 to −1. (0/−1) is shallow: no deeper state of its hole was found, and a hydrogen-like model with a calculated band mass of 0.31 free-electron masses binds it by roughly 0.019 eV. No positive state was found to be stable in the gap.", "Counting from the valence-band top, the study from r²SCAN+rVV10's energies, in the same gap, has (0/−1) shallow, about 0.019 eV from the valence-band top by a hydrogen-like model.", "At a charge of −1, it has 1 Al at 2.03 Å and 3 Ga at 2.06 to 2.10 Å, where Sb had 3 Ga at 2.65 Å and 1 Al at 2.67 Å.", "In HSE06 some of the charge is in a band at a charge of 0, so that state is left out.", "These further numbers aren't settled. A state at a charge of 0 isn't counted, since some of the charge is in a band. If it is counted, then by HSE06's own states, at 0 and −1, (0/−1) lies 0.11 eV inside the valence band. The energy of so spread a hole depends on the cell. At its one k-point, the perfect crystal's highest filled level lies 0.28 eV below the valence-band top, and the hole gains up to 0.07 eV by exchange with itself."]}, "run_times": {"this_property": ["Our DFT code, r²SCAN single point, 2 runs (10 atoms): 9 s (49 k-points) and 15 s (169 k-points) on 4 vCPUs (AMD EPYC).", "Our DFT code, r²SCAN single point with band energies, 3 runs (10 atoms, 100 k-points): from 14 s (bands at 7 k-points) to 27 s (bands at 55 k-points) on 4 vCPUs (AMD EPYC), summing to 57 s.", "Our DFT code, HSE06 single point with band energies (10 atoms, 64 k-points, bands at 2 k-points): 2.0 min on 16 vCPUs (AMD EPYC).", "Our DFT code, r²SCAN DFPT Γ-point phonons, permittivity and Born charges with their ground state (10 atoms, 169 k-points, further k-points of its own for the field's response): 4.4 min on 16 vCPUs (AMD EPYC).", "pydefect, finite-size charge corrections, 12 runs: 2 to 3 s each on 4 vCPUs (AMD EPYC), summing to 27 s.", "Its runs, timed or not, include those on the perfect crystal, and the semilocal search for the defect's structures."]}}